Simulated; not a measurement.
{"formula": "SrMgAu4Zn2", "space_group": "R-3m", "property": "plasma frequency and Fermi velocity", "method": {"name": "r²SCAN", "program": "The DFT code and BoltzTraP2 26.3.1", "known_error": "In our tests on 28 metals, its plasma frequencies missed the measured ones by 13% in the median and were mostly too high, most of all in the magnets Fe and FeSn, at 1.7 and 2.6 times the measured."}, "notes": ["BoltzTraP2 interpolated the bands from 1008 irreducible k-points. The sums over the Fermi surface are at 300 K, without spin–orbit coupling. The plasma frequency is Drude's, unscreened. All electrons are taken to have one mean free path λ, which isn't calculated. Correlations that make electrons heavier are left out."], "structure": {"cell": {"a": 4.485, "c": 27.445}, "sites": [["Sr", "3a", 0, 0, 0], ["Mg", "3b", 0, 0, 0.5], ["Au", "6c", 0, 0, 0.1293], ["Au", "6c", 0, 0, 0.4034], ["Zn", "6c", 0, 0, 0.2376]], "relaxed_in": "r²SCAN", "starting_structure": "a calculated one from the Alexandria database"}, "values": {"plasma_frequency_eV": 5.92, "rms_fermi_velocity_1e5_m_per_s": 9.08, "resistivity_times_mean_free_path_1e-16_ohm_m2": 13.6, "lowest_plasma_frequency_eV": 3.62, "highest_plasma_frequency_eV": 6.78, "resistivity_times_mean_free_path_along_best_axis_1e-16_ohm_m2": 10.6, "resistivity_times_mean_free_path_along_worst_axis_1e-16_ohm_m2": 30.6}, "ground_state": {"method": "r²SCAN", "program": "dft", "energy_above_hull_meV_per_atom": 89, "magnetic_order": "none"}, "notes_on_the_results": {"notes": ["The plasma frequency is 6.78 eV in the ab plane and 3.62 along c, with a root mean square of 5.92. On their own k-mesh, these sums have 0.32 states per eV and atom at the Fermi level.", "The resistivity times λ is 10.6 × 10⁻¹⁶ Ω m² in the ab plane and 30.6 along c, with a harmonic mean of 13.6."]}, "run_times": {"this_property": ["r²SCAN single point with band energies (8 atoms, 338 k-points, bands at 60 k-points): 19 s on 4 vCPUs (Intel Xeon).", "r²SCAN single point with band energies, 6 runs (8 atoms, 338 k-points): from 8 s (bands at 144 k-points) to 39 s (bands at 391 k-points) on 16 vCPUs, summing to 1.8 min.", "BoltzTraP2, band interpolation and Boltzmann transport, 4 runs (8 atoms, 5 bands): from 10 s (60 irreducible k-points) to 16 s (1,008 irreducible k-points) on 4 vCPUs (Intel Xeon), summing to 50 s.", "Together these used 33 vCPU-minutes."]}}